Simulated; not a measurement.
{"formula": "LiVIrGa", "space_group": "F-43m", "property": "effective masses", "method": {"name": "r²SCAN without spin–orbit coupling or phonons, as the bare bands' conductivity masses, averaged over each edge's carriers at 300 K", "program": "The DFT code and BoltzTraP2 26.3.1"}, "notes": ["The distance to the next band is the least at one k-point, among the states within 0.1 eV of the edge.", "Spin–orbit coupling on its heavy atoms can change the masses markedly.", "Coordinates of k are in the reciprocal axes of the conventional cell.", "The remaining notes are on the crystal's structure and ground state.", "In an intermetallic compound, boride, carbide or silicide of a transition metal, the gap in r²SCAN can be too wide as well as too narrow."], "caution": "Some of these results are doubtful; see the notes after them.", "values": {"electron_mass_mₑ": 0.64, "electron_density_of_states_mass_mₑ": 1.3, "effective_density_of_conduction_states_at_300_K_per_cm3": 3.8e+19, "conduction_bottom_at": "X", "distance_to_the_next_conduction_band_eV": 0.65, "hole_mass_mₑ": 0.33, "hole_density_of_states_mass_mₑ": 1.0, "effective_density_of_valence_states_at_300_K_per_cm3": 2.7e+19, "valence_top_at": "W", "distance_to_the_next_valence_band_eV": 1.96}, "structure": {"cell": {"a": 5.944}, "sites": [["Li", "4a", 0, 0, 0], ["V", "4c", 0.25, 0.25, 0.25], ["Ir", "4b", 0.5, 0.5, 0.5], ["Ga", "4d", 0.75, 0.75, 0.75]], "relaxed_in": "r²SCAN", "starting_structure": "a calculated one from the Open Quantum Materials Database"}, "ground_state": {"method": "r²SCAN", "program": "dft", "energy_above_hull_meV_per_atom": 0, "magnetic_order": "none"}, "notes_on_the_results": {"notes": ["HSE06 puts the conduction bottom near k = (0.59, 0.59, 0), so the electrons' masses may differ from these.", "The gap of these bands, 0.36 eV, is well under HSE06's with spin–orbit coupling, 0.79, so their edges may be other states than the real ones, or have other shapes."], "on_the_method": {"known_error": "These bands' gap is far from HSE06's, which our tests don't cover, and a light band's mass can then be off by a factor of two or more."}}, "run_times": {"this_property": ["r²SCAN single point with band energies, 6 runs (4 atoms, 432 k-points): from 5 s (bands at 45 k-points) to 9 s (bands at 250 k-points) on 4 vCPUs (AMD EPYC), summing to 38 s.", "BoltzTraP2, band interpolation and Boltzmann transport (4 atoms, 3 bands, 539 irreducible k-points): 44 s on 4 vCPUs (AMD EPYC).", "Together these used 5.5 vCPU-minutes."]}}